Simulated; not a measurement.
{"formula": "BaTe2", "space_group": "C2/m", "property": "one free layer's structure and bands, and the energy to peel it off the crystal", "method": {"name": "r²SCAN+rVV10, with HSE06 for the gap that is marked so", "program": "dft", "known_error": "In our tests its exfoliation energies lay within the wide scatter of measurements for three crystals and 35% under the one measurement for a fourth, the gaps of 11 monolayers were on average a fifth narrower than tunnelling spectra give on a substrate (which itself narrows them), and the ionisation energies of three dichalcogenides were within 0.15 eV of the usual values on a substrate, so that with the narrow gaps their affinities came out 0.4 to 0.6 eV too large, while wide-gap BN's ionisation energy was 1.5 eV too small. Those tests were all without HSE06."}, "notes": ["The layer's other figures leave out spin–orbit coupling.", "The shortest contact between the crystal's layers is Te–Te.", "The layer was relaxed with about 14 Å of vacuum between its images, keeping its symmetry, and wasn't tested for distortions or unstable vibrations. Its cell is converged to about 0.3% by its stress, with any steps made between relaxations in fixed cells.", "The space group and the ground state are the bulk crystal's, as are the sizes of the errors in the later notes, though their warnings about the method hold for the layer too."], "caution": "Some of these results are doubtful; see the notes after them.", "structure": {"free_layer": {"layer_group_in_its_standard_setting": "p4/mmm", "cell": {"a": 4.666, "b": 4.666, "gamma": 90.0}, "columns": ["element", "x", "y", "height_Å"], "atoms": [["Ba", 0.0, 0.0, 0.0], ["Te", 0.5, 0.5, -1.391], ["Te", 0.5, 0.5, 1.391]], "relaxed_in": "r²SCAN+rVV10"}, "bulk_crystal": {"cell": {"a": 11.308, "b": 4.654, "c": 4.674, "beta": 102.36}, "sites": [["Ba", "2a", 0, 0, 0], ["Te", "4i", 0.3723, 0, 0.4537]], "relaxed_in": "r²SCAN+rVV10", "starting_structure": "a calculated one from the Alexandria database"}}, "values": {"exfoliation_energy_meV_per_Å2": 20.7, "exfoliation_energy_meV_per_atom": 150, "exfoliation_energy_from_a_better_stacking_meV_per_Å2": 22.4, "layer_band_gap_eV": 1.47, "layer_gap_is_direct": false, "layer_least_direct_gap_eV": 1.73, "layer_valence_top_at": "X", "layer_conduction_bottom_at": "Γ", "layer_band_gap_hse06_eV": 1.86, "layer_band_gap_with_spin_orbit_eV": 1.42, "layer_ionisation_energy_eV": 4.49, "layer_electron_affinity_eV": 3.03, "layer_magnetic_order": "none", "layer_thickness_between_outermost_nuclei_Å": 2.78, "layer_strain_when_freed_percent": {"least": -0.2, "greatest": 0.2}, "layer_spacing_in_the_crystal_Å": 5.52, "shortest_contact_between_layers_Å": 3.71}, "ground_state": {"method": "r²SCAN+rVV10", "program": "dft", "energy_above_hull_meV_per_atom": 85, "magnetic_order": "none"}, "notes_on_the_results": {"notes": ["By an estimate from runs of rigid layers, the crystal would gain 1.7 meV/Å² by sliding its layers to another stacking.", "Where the edges lie is less sure than the gap, since other valleys may come close.", "In HSE06, by the DFT code, at the same positions and without spin–orbit coupling, the layer's gap is 1.86 eV, indirect by 0.41 eV. The crystal's gap in HSE06 is 0.64 eV.", "In the DFT code's r²SCAN+rVV10, the layer's gap is 1.42 eV with spin–orbit coupling and 1.47 eV without.", "The remaining notes are on the crystal's structure and ground state.", "The crystal lies 85 meV per atom above another structure of this formula, one from the Materials Project in space group I4/mcm.", "In r²SCAN+rVV10, a gap as narrow as this crystal's is often half the real one, or less."]}, "run_times": {"this_property": ["r²SCAN+rVV10 single point, 31 runs (3 atoms): from 4 s (18 k-points) to 27 s (7×7×7 k-mesh) on 4 vCPUs, summing to 6.5 min.", "r²SCAN+rVV10 relaxation in a fixed cell, 4 runs (3 atoms, 49 k-points, cell with vacuum): from 10 s (2 steps) to 24 s (6 steps) on 4 vCPUs (Intel Xeon), summing to 62 s.", "r²SCAN+rVV10 single point with band energies, 4 runs (3 atoms, 25 k-points, cell with vacuum): from 15 s (bands at 59 k-points) to 25 s (bands at 65 k-points) on 4 vCPUs (Intel Xeon), summing to 81 s.", "HSE06 single point with band energies, 3 runs (3 atoms): from 10 s (120 k-points, bands at 5 k-points) to 17 s (50 k-points, bands at 4 k-points) on 16 vCPUs, summing to 38 s.", "r²SCAN+rVV10+SOC single point with band energies (3 atoms, 18 k-points, bands at 11 k-points): 10 s on 4 vCPUs (AMD EPYC).", "Together these used 46 vCPU-minutes."]}}